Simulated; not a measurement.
{"material": "Au₁₀In₃ with Ag on 4 of 20 Au sites and Pb on 2 of 6 In sites", "family": "alloyed compounds of solder joints and wire bonds", "design": {"compound": "Au10In3", "pad_additive": "Ag", "pad_percent": 20, "solder_additive": "Pb", "solder_percent": 30}, "formula": "Au8Ag2In2Pb", "started_from": "a measured structure of the plain compound (Zeitschrift für Metallkunde 73, 463, 1982; Crystallography Open Database 1510356)", "space_group_of_that_start": "P6_3/m", "method": "r²SCAN, at 0 K, with the cell and atoms relaxed and without spin–orbit coupling", "check_against_measurements": {"summary": "For plain compounds the change of volume passed its check against diffraction, where differences between two missed by 1.6 percentage points (root mean square, 106 crystals), or 2.1 for those of Fe and Co (19). So did an additive's effect on it in alloys without Fe or Co, missing by 0.8 in 10 series. The heat was compared with calorimetry on 52 crystals, and on 11 additions, whose effects it missed by 3.7 kJ for each mole of atoms, against a bar of 2.5, and the energy above rivals is unchecked.", "properties": {"change of volume": {"bar": "missed, with an error in an additive's effect of 1.01 percentage points in alloys with Fe or Co, the only ones that missed, against a bar of 1 and 1.7 for predicting no change", "least_change_taken_as_resolved": "2.2 percentage points"}, "heat of reaction": {"bar": "missed, with an error in a change of 11 kJ for each mole of atoms, against a bar of 8 and 27 for predicting no change", "least_change_taken_as_resolved": "11.1 kJ/mol of atoms"}}}, "warnings": "The compound is in the lowest of the ordered structures that were tried, which isn't always the one that is known, and it may form only when hot or under pressure. Most measured compounds of Cu, Ni, Fe and Co give out more heat than is calculated, so a positive heat needn't mean that one doesn't form. The rivals are the elements and a list of binary compounds, calculated in the same way, with no solid solutions or ternary compounds. Phonons aren't tested.", "volume_change_on_forming_from_the_solid_elements_percent": -4.76, "heat_of_formation_kJ_per_mole_of_atoms": -9.33, "energy_above_its_rivals_kJ_per_mole_of_atoms": 0.5, "rivals_lowest_mixture_by_shares_of_the_atoms": {"Ag": 0.154, "Au10In3": 0.444, "Au2Pb": 0.231, "Au7In3": 0.171}, "largest_move_of_an_atom_on_relaxing_angstrom": 0.36, "largest_strain_of_the_cells_shape_percent": 4.6, "passes_the_test_of_stability": true, "test_of_stability": "On relaxing, no atom moves by over 0.6 Å and the cell's shape strains by at most 12%. The crystal also lies at most 5 kJ for each mole of atoms above its rivals, or, if the compound without additives already lies above its own rivals, at most 5 kJ more than that.", "volume_cubic_angstrom_per_atom": 18.944, "density_g_per_cm3": 15.025, "structure_before_relaxing": {"cell_angstrom": [[10.837, 0.0, 0.0], [0.0, 4.9213, 0.0], [-5.4185, 0.0, 9.3851]], "symbols": ["Au", "Au", "Au", "Au", "Au", "Au", "Au", "Au", "Ag", "Ag", "Au", "Au", "Au", "Au", "Au", "Au", "Au", "Au", "Ag", "Ag", "In", "Pb", "In", "In", "Pb", "In"], "fractional_positions": [[0.66667, 0.5, 0.33333], [0.33333, 0.0, 0.66667], [0.5893, 0.5, 0.0236], [0.4107, 0.0, 0.9764], [0.5657, 0.0, 0.5893], [0.4343, 0.5, 0.4107], [0.9764, 0.5, 0.5657], [0.0236, 0.0, 0.4343], [0.1269, 0.5, 0.1774], [0.8731, 0.0, 0.8226], [0.9495, 0.0, 0.1269], [0.0505, 0.5, 0.8731], [0.8226, 0.5, 0.9495], [0.1774, 0.0, 0.0505], [0.207, 0.5, 0.4862], [0.793, 0.0, 0.5138], [0.7208, 0.0, 0.207], [0.2792, 0.5, 0.793], [0.5138, 0.5, 0.7208], [0.4862, 0.0, 0.2792], [0.364, 0.5, 0.105], [0.636, 0.0, 0.895], [0.259, 0.0, 0.364], [0.741, 0.5, 0.636], [0.895, 0.5, 0.259], [0.105, 0.0, 0.741]]}, "structure_after_relaxing": {"cell_angstrom": [[11.2114, 0.0, -0.2], [0.0, 4.7784, 0.0], [-5.7774, 0.0, 9.297]], "symbols": ["Au", "Au", "Au", "Au", "Au", "Au", "Au", "Au", "Ag", "Ag", "Au", "Au", "Au", "Au", "Au", "Au", "Au", "Au", "Ag", "Ag", "In", "Pb", "In", "In", "Pb", "In"], "fractional_positions": [[0.65897, 0.5, 0.34339], [0.33169, -0.0, 0.66823], [0.56296, 0.5, 0.02385], [0.39907, -0.0, 0.97584], [0.56912, -0.0, 0.59877], [0.42857, 0.5, 0.41446], [0.97151, 0.5, 0.56039], [0.0196, -0.0, 0.427], [0.13718, 0.5, 0.17145], [0.88816, -0.0, 0.82004], [0.97818, -0.0, 0.12479], [0.06018, 0.5, 0.86566], [0.84, 0.5, 0.93362], [0.19061, -0.0, 0.05238], [0.20372, 0.5, 0.48039], [0.79854, -0.0, 0.52093], [0.69735, -0.0, 0.22005], [0.27682, 0.5, 0.78065], [0.50652, 0.5, 0.71942], [0.48658, -0.0, 0.29709], [0.36016, 0.5, 0.10608], [0.65551, -0.0, 0.92053], [0.26128, -0.0, 0.37398], [0.73364, 0.5, 0.63392], [0.87791, 0.5, 0.23251], [0.10619, -0.0, 0.73463]]}, "additives_sites": "One ordered arrangement, the lowest that the learned potential PET-MAD found on relaxing candidates. It also gave the starting volume.", "run_times": ["search of arrangements with the learned potential PET-MAD (26 atoms): 60 s on 16 vCPUs (Intel Xeon).", "r²SCAN relaxation of the cell, 2 runs (26 atoms): 1,038 to 3,538 s each on 16 vCPUs (Intel Xeon).", "r²SCAN bands in the DFT code (26 atoms): 490 s on 16 vCPUs (Intel Xeon)."]}